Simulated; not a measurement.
{"formula": "Hf2ON2", "space_group": "P1", "property": "refractive index and optical absorption", "method": {"name": "r²SCAN by independent particles, moved to HSE06's gap, without excitons, local fields, phonons or spin–orbit coupling", "program": "dft", "known_error": "In our tests on 54 crystals with direct gaps over 1.2 eV, it missed the refractive index measured below the gap by 3% on average, while Abbe numbers were about a quarter too high, and absorption near the edge was often only half the measured."}, "notes": ["The onsets share the error of HSE06's gap. In our tests on 150 semiconductors to which it gave 1 to 4 eV, HSE06 missed the measured gap by 0.3 eV on average, and was up to about 1 eV too narrow in ionic ones.", "The remaining notes are on the crystal's structure and ground state.", "The gap in r²SCAN is typically 20 to 30% too narrow, by our tests."], "caution": "The crystal's structure or ground state is in some doubt; see the notes after the results.", "values": {"refractive_index_at_long_wavelengths": 2.48, "electronic_permittivity": 6.16, "refractive_index_at_589_nm": 2.58, "refractive_index_at_589_nm_by_polarisation": {"at 38° from c": 2.57, "at 20° from b": 2.58, "at 52° from c": 2.6}, "birefringence_at_long_wavelengths": 0.021, "birefringence_at_589_nm": 0.024, "abbe_number": 20, "onset_of_direct_absorption_at_1_per_μm_eV": 3.77, "onset_above_band_gap_eV": 0.62, "onset_of_direct_absorption_at_10_per_μm_eV": 4.2, "direct_absorption_at_589_nm_per_μm": 0, "efficiency_of_an_ideal_solar_cell_0.5_μm_thick_by_direct_absorption_percent": 1.0}, "structure": {"cell": {"a": 8.684, "b": 8.703, "c": 8.708, "alpha": 109.33, "beta": 109.51, "gamma": 109.39}, "sites": [["Hf", "1a", 0, 0, 0], ["Hf", "1a", 0.0101, 0.5, 0.5016], ["Hf", "1a", 0.036, 0.2511, 0.7815], ["Hf", "1a", 0.2265, 0.4716, 0.2614], ["Hf", "1a", 0.2621, 0.2144, 0.4668], ["Hf", "1a", 0.2725, 0.7152, 0.9689], ["Hf", "1a", 0.3003, 0.0375, 0.7523], ["Hf", "1a", 0.4831, 0.7432, 0.7117], ["Hf", "1a", 0.5101, 0.001, 0.4894], ["Hf", "1a", 0.5303, 0.5073, 0.0077], ["Hf", "1a", 0.5488, 0.2533, 0.2856], ["Hf", "1a", 0.7275, 0.9585, 0.2493], ["Hf", "1a", 0.7551, 0.7825, 0.5299], ["Hf", "1a", 0.7696, 0.2968, 0.0369], ["Hf", "1a", 0.7929, 0.5306, 0.7409], ["Hf", "1a", 0.9803, 0.7546, 0.2206], ["O", "1a", 0.0552, 0.9895, 0.766], ["O", "1a", 0.0639, 0.7807, 0.0134], ["O", "1a", 0.2375, 0.7772, 0.7392], ["O", "1a", 0.2675, 0.2704, 0.7287], ["O", "1a", 0.2849, 0.238, 0.2262], ["O", "1a", 0.2885, 0.5127, 0.0482], ["O", "1a", 0.5558, 0.0291, 0.7769], ["O", "1a", 0.7884, 0.2304, 0.2672], ["N", "1a", 0.0089, 0.4627, 0.7349], ["N", "1a", 0.024, 0.5448, 0.2754], ["N", "1a", 0.2409, 0.9575, 0.475], ["N", "1a", 0.2532, 0.4657, 0.5156], ["N", "1a", 0.4645, 0.9669, 0.2257], ["N", "1a", 0.4765, 0.727, 0.45], ["N", "1a", 0.5003, 0.2602, 0.0321], ["N", "1a", 0.5177, 0.7343, 0.9622], ["N", "1a", 0.5436, 0.2743, 0.5446], ["N", "1a", 0.7433, 0.4907, 0.9544], ["N", "1a", 0.7447, 0.7663, 0.7746], ["N", "1a", 0.7518, 0.7271, 0.2706], ["N", "1a", 0.7752, 0.5336, 0.4843], ["N", "1a", 0.7886, 0.047, 0.5361], ["N", "1a", 0.9653, 0.2254, 0.984], ["N", "1a", 0.9786, 0.0157, 0.2351]], "relaxed_in": "r²SCAN", "starting_structure": "a calculated one from the Materials Project"}, "ground_state": {"method": "r²SCAN", "program": "dft", "energy_above_hull_meV_per_atom": 6, "magnetic_order": "none"}, "notes_on_the_results": {"notes": ["Every transition is moved up by 0.74 eV, which makes the least direct gap 3.16 eV, as in HSE06. That is also its band gap.", "The transition across r²SCAN's least direct gap, at Γ, is weak: its Kane energy 2|p|²/m is 0.07 eV, as a mean over polarisations. The first transition at that point whose mean Kane energy is 1 eV or more lies 1.53 eV higher.", "Direct absorption that is under 1 per μm, but can still matter in a thick piece, begins at the least direct gap of 3.16 eV.", "Some polarisation reaches 1 per μm at 3.67 eV, and at 3.82 eV all of them do, a spread of 0.15 eV. The first polarisation lies at 17° from b and the last at 33° from a, 86° apart.", "Up to 10 eV, the mean ε₂, smoothed by 0.1 eV, has a peak of 7.6 at 5.4 eV.", "Sunlight (AM1.5G) offers 1.2 mA/cm² above the band gap of 3.16 eV, of which a film 500 nm thick on a mirror, with no reflection at its front, absorbs 0.4. With only the radiative loss of a perfect absorber with that gap, a film's efficiency would be 1.0%.", "The remaining notes are on the crystal's structure and ground state.", "The crystal lies 6 meV per atom above another structure of this formula, one from the Materials Project in space group P1 too but with its atoms arranged differently."]}, "run_times": {"this_property": ["HSE06 single point with band energies (40 atoms, 3×3×3 k-mesh, bands at 9 k-points): 2.6 min on 32 vCPUs (Intel Xeon).", "r²SCAN single point with independent-particle optics (40 atoms, 48 k-points, 464 bands, k·p interpolation between the k-points): 4.3 min on 16 vCPUs (Intel Xeon).", "r²SCAN single point with independent-particle optics (40 atoms, 48 k-points, 1 k-point for the optics, 135 empty bands): 2.5 min on 16 vCPUs (Intel Xeon).", "Together these used 3.2 vCPU-hours."]}}